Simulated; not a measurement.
{"formula": "CoMnS3", "space_group": "P-1", "property": "magnetic moments under pressure", "method": {"name": "r²SCAN, from cells of slightly less and more volume with the shape and atoms relaxed, at 0 K", "program": "dft", "known_error": "In our tests of r²SCAN on three strongly magnetic metals, the net moment's fall with pressure was within 12% of the measured one in two of them, but three times too small in YFe₂, and in 29 crystals whose d ln m/d ln V was 1 or more, another meta-GGA found no magnetic order in half, and typically differed by a factor of two in the rest."}, "notes": ["The remaining notes are on the crystal's structure and ground state.", "r²SCAN can give a metal moments that are too large, or that the real one lacks, and can choose the wrong order."], "caution": "The crystal's structure or ground state is in some doubt; see the notes after the results.", "structure": {"cell": {"a": 3.41, "b": 5.847, "c": 8.578, "alpha": 74.91, "beta": 85.49, "gamma": 88.59}, "sites": [["Co", "2i", 0.2466, 0.2375, 0.0097], ["Mn", "2i", 0.2279, 0.3545, 0.6558], ["S", "2i", 0.2267, 0.5391, 0.1378], ["S", "2i", 0.2657, 0.9771, 0.8578], ["S", "2i", 0.2685, 0.7438, 0.5022]], "relaxed_in": "r²SCAN", "starting_structure": "a calculated one from the Alexandria database"}, "values": {"log_moment_slope_with_log_volume": 0.3, "hydrostatic_bulk_modulus_GPa": 46.8}, "ground_state": {"method": "r²SCAN", "program": "dft", "energy_above_hull_meV_per_atom": 73, "magnetic_order": "antiferromagnetic"}, "notes_on_the_results": {"notes": ["With 2% less and more volume (steps of 0.02 in ln V), and the shape and atoms relaxed, in the same magnetic order, the pressure changes by +0.92 and −0.95 GPa, which is a bulk modulus of 46.8 GPa. Each 1% of volume changes a by 0.31%, b by 0.14% and c by 0.74%, and the angles too.", "The integral of the spin density's size, which is 0.83 μB per atom, changes by −0.55% when squeezed and by +0.66% when stretched, so d ln m/d ln V is 0.30.", "The remaining notes are on the crystal's structure and ground state.", "The crystal's relaxation began in space group P2_1/m with 10 atoms in the primitive cell, and didn't keep that symmetry.", "Against the structure on which the magnetic orders were first compared, the lowest one's relaxation strains the crystal by up to 4.7% and shifts atoms by up to 0.11 Å.", "The ground state's bands, in r²SCAN, touch or overlap only slightly, and that functional can close a real gap."]}, "run_times": {"this_property": ["r²SCAN relaxation in a fixed cell, 11 runs (20 atoms, 320 k-points, spin-polarised): from 66 s (2 steps) to 2.8 min (5 steps) on 16 vCPUs, summing to 20 min."]}}